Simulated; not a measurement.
{"material": "amorphous Hf₅₈Sc₂₃Si₁₄Al₅ oxynitride with 50% N", "nominal_atomic_percent": {"Al": 2.01, "Hf": 23.31, "N": 29.9, "O": 29.9, "Sc": 9.24, "Si": 5.63}, "how_its_cells_were_made": "The learned potential PET-MAD-S 1.6 cooled 6 melts of about 98 atoms (starting temperature 4200 to 4500 K) at 93 to 99 K/ps, with its pressure corrected to DFT's, to 45% of their starting temperature, and then to 300 K in a few ps. VASP, in r²SCAN+rVV10 without spin, then relaxed each glass's atoms and volume at 0 K. Springs kept the hot anions from pairing. So fast a quench leaves more disorder than a real glass has, and the composition may really crystallise or unmix.", "cell": "Number 1 of 6. One cell's values scatter about the glass's.", "atoms_in_the_cell": {"Al": 2, "Hf": 23, "N": 29, "O": 29, "Sc": 9, "Si": 5}, "structure": {"method": "A learned potential's quench, last relaxed in r²SCAN+rVV10 by our DFT code.", "cubic_cell_side_angstrom": 10.674, "positions_angstrom": {"Al": [[1.26, 8.5, 6.98], [2.65, 3.44, 6.71]], "Hf": [[4.43, 9.8, 2.32], [7.91, 1.07, 8.64], [8.61, 8.46, 2.49], [8.16, 6.39, 5.1], [2.72, 4.24, 10.58], [3.59, 7.56, 5.26], [5.99, 6.44, 7.76], [0.95, 5.32, 5.49], [10.6, 5.55, 2.26], [7.83, 4.19, 2.74], [0.03, 9.75, 9.68], [5.49, 1.57, 5.83], [5.67, 3.36, 8.38], [8.44, 3.31, 6.27], [0.31, 1.19, 7.37], [10.51, 2.43, 3.71], [6.72, 1.05, 3.22], [1.42, 8.77, 2.0], [0.56, 6.61, 9.58], [8.02, 6.2, 10.31], [5.98, 6.84, 2.37], [2.99, 1.09, 10.2], [4.93, 4.77, 4.99]], "N": [[2.07, 2.53, 0.92], [6.43, 2.16, 9.84], [0.04, 1.3, 1.85], [6.84, 2.63, 1.82], [6.66, 5.49, 3.91], [4.06, 5.05, 1.23], [0.44, 4.3, 3.8], [10.0, 9.4, 0.94], [6.53, 8.54, 3.31], [4.52, 6.15, 6.46], [6.04, 0.11, 1.28], [6.35, 5.04, 9.32], [9.07, 6.45, 3.18], [8.86, 8.55, 5.29], [4.12, 7.88, 1.37], [8.61, 1.01, 0.15], [1.16, 4.43, 7.34], [8.57, 0.03, 2.96], [0.01, 8.08, 8.25], [2.64, 10.63, 1.44], [1.72, 1.46, 3.78], [9.49, 10.49, 8.09], [9.62, 2.75, 8.1], [3.86, 3.01, 9.52], [4.12, 6.37, 3.66], [1.12, 0.82, 9.38], [6.97, 2.18, 7.16], [7.38, 7.77, 0.9], [1.68, 6.66, 2.08]], "O": [[4.9, 8.89, 5.9], [1.44, 8.4, 10.48], [6.72, 10.11, 8.42], [7.0, 5.28, 1.22], [4.8, 0.41, 3.9], [1.57, 7.26, 5.71], [2.9, 9.13, 3.76], [1.99, 1.85, 6.55], [7.05, 0.43, 5.18], [9.52, 5.14, 5.91], [9.57, 5.48, 8.72], [0.63, 4.19, 9.91], [4.08, 0.53, 6.7], [2.76, 4.42, 5.22], [2.5, 6.14, 9.64], [9.57, 3.83, 1.59], [0.04, 8.94, 3.36], [4.45, 3.26, 6.69], [7.13, 7.5, 6.52], [7.73, 7.64, 9.0], [5.16, 7.86, 8.99], [8.42, 2.95, 4.23], [0.97, 10.06, 6.12], [2.83, 8.6, 7.74], [9.97, 1.6, 5.57], [4.06, 10.1, 9.75], [5.67, 2.85, 4.34], [9.94, 6.45, 0.42], [6.97, 4.79, 6.49]], "Sc": [[6.43, 8.99, 10.2], [8.74, 8.6, 7.49], [9.93, 10.13, 4.74], [5.67, 3.96, 0.49], [2.66, 0.27, 5.09], [4.58, 9.64, 7.78], [10.55, 2.48, 0.17], [6.76, 9.13, 5.19], [3.37, 7.99, 9.94]], "Si": [[6.95, 1.43, 0.57], [3.36, 6.39, 2.1], [9.44, 0.24, 1.5], [1.78, 1.3, 2.1], [10.53, 4.17, 8.39]]}}, "density": {"method": "The volume that VASP's r²SCAN+rVV10 gave after the learned potential's quench.", "known_error": "It was 4% from the measured density (root mean square) in 45 oxide glasses and dense films.", "g_per_cm3": 7.61}, "thermal_conductivity": {"method": "Calculated by the harmonic theory of Allen and Feldman, in r²SCAN+rVV10 without spin, by our plane-wave PAW DFT code. That relaxed the cell's atoms again at its volume, to 0.003 eV/Å, and found its force constants by perturbation theory, at 500 eV and Γ. They were interpolated to 4×4×4 wavevectors, with the long-ranged forces of the Born charges. A mode's diffusivity sums its couplings to the others by the heat flux, and we gave that sum's delta function a Gaussian's standard deviation of 1.2 meV, which is four spacings of the lower half of the modes. The modes have Bose–Einstein statistics, and the structure is frozen at every temperature. Anharmonicity, the long free paths of sound waves, any electrons' heat and a film's interfaces are left out.", "known_error": "It usually reads low, and it failed its check on films. For about 55 bulk oxide glasses at room temperature, it gave a median 0.8 of the measured value, and 0.65 to 1.1 for eight in ten. About a quarter of those were measured as diffusivities, which we multiplied by our own heat capacities. For 19 oxide and nitride films the median was 0.8 too, but that range was 0.5 to 1.6, and it predicted the changes between one laboratory's films no better than assuming none. In–Zn and In–Ga–Zn oxides read 0.45 to 0.75, and no oxide of Hf or Zr could be checked. Other temperatures are nearly unchecked, and the cold values can be much lower still, as Si₃N₄'s was at 100 K.", "at_300_k_w_per_m_k": 0.813, "along_x_y_and_z_at_300_k_w_per_m_k": [0.844, 0.785, 0.808], "by_temperature_w_per_m_k": {"100 K": 0.397, "150 K": 0.547, "200 K": 0.663, "250 K": 0.75, "300 K": 0.813, "400 K": 0.893, "500 K": 0.939, "600 K": 0.966}}, "dielectric_response": {"method": "Perturbation theory in r²SCAN+rVV10 by our DFT code, on a shifted 2×2×2 mesh, with the ions' part from the harmonic modes at Γ. One soft mode can dominate that part in a cell.", "known_error": "These weren't themselves checked against measurements. In 356 oxide cells both constants were a median 2% above those of a method in VASP, whose static constant erred by about 25% against measured oxides. That one was 1.6 to 1.8 times too high for five of nine films with much La or Zr, and only 0.4 to 0.6 of the four highest measured constants, those of Nb₂O₅, SrTa₂O₆, LaLuO₃ and a bismuth borate.", "electronic_dielectric_constant": 5.47, "static_dielectric_constant": 24.9, "mean_born_charges_e": {"Al": 2.98, "Hf": 4.74, "N": -3.09, "O": -2.61, "Sc": 3.75, "Si": 3.29}}, "run_times": ["r²SCAN+rVV10 relaxation, perturbation theory with a field and Allen–Feldman sums in our DFT code (97 atoms): 670 s on 16 vCPUs (AMD EPYC)."]}